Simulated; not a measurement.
{"material": "amorphous SiO₂/largely crystalline HfO₂ with an oxide layer of 50% Sm and 50% Ti", "family": "dipole layers between amorphous silica and largely crystalline hafnia", "design": {"dopant": "Ti", "codopant": "Sm", "share": 50}, "added_cations_1e14_per_cm2": {"Sm": 3.63, "Ti": 3.63}, "method": "Learned potentials made this structure. NEP89 quenched the two films, and PET-MAD relaxed them, and then, with every mass set to 25 u, melted the middle of the stack at 5000 K, held it at 3200 K for 4.5 ps, cooled it to 1400 K in 9 ps and then to 100 K, and relaxed it. r²SCAN in our DFT code at 500 eV (PAW, Γ point, dipole correction) then relaxed it for up to 12 steps, towards 0.12 eV/Å. Atoms tagged 0 stayed where the potentials put them, and those tagged 2 moved as one body. The undoped stacks' and crystalline oxides' values were calculated beforehand in our DFT code, with the same PAW files. A threshold shift is the vacuum step of a blank, which is the same stack with a layer of HfO₂, less this stack's. The learned potential is poor for open 4f shells, so it melted Y in place of Sm, and only the DFT relaxation tells the two apart. There Sm is trivalent, with its 4f electrons held in the core, so their levels are left out of the gap.", "check_against_measurements": "This method missed its check: for six elements, differences between mean shifts were 0.32 V off, where 0.25 was allowed and predicting no change gives 0.44. That supports a large change's direction, and not its size. The other quantities are unchecked. No measured shift was compared for Sm. Measured with Ti alone, in other stacks: about +0.25 V for 1 nm of its oxide (Maeng et al., Applied Physics Letters 96, 082905, 2010).", "limits": "There is no silicon channel, gate metal or fixed charge, and the layer was put at the interface by hand. The potentials have no explicit long-range electrostatics. PET-MAD's energies favour large dipoles more than r²SCAN's do, so it probably exaggerates differences between layers. The slab's free faces can set its gap. The melt's height is fixed by an assumed volume for each oxide, which the added thickness mostly repeats.", "note": "This is one small glass. Its step scatters from glass to glass by 0.6 to 1.2 V, depending on the layer, so only the mean of many is a prediction. A state's shares are as our DFT code divides it among the atoms, and another division would give other shares.", "caution": "Some of these results are doubtful; see the notes after them.", "zero_of_the_shifts": "The blank only adds HfO₂ to HfO₂, which should shift nothing, yet its vacuum step lies 0.26 ± 0.05 V from that of the stack with no layer, for an unknown cause. So the zero of these shifts is unsure by about that much, and those from the blank were mostly more negative than the measured ones. This layer's mean shift is negative from the blank and positive from the stack with no layer, so the calculation doesn't show which way it moves a threshold.", "threshold_shift_of_all_cells_V": {"mean": -0.202, "standard_error": 0.065, "cells": 126, "mean_from_the_stack_with_no_layer": 0.062}, "r2SCAN": {"vacuum_step_hafnia_less_silica_eV": -0.209, "slab_gap_eV": 3.185, "highest_filled_state_shares": {"O": 0.95, "Si": 0.0, "Hf": 0.05, "Ti": 0.0, "Sm": 0.0}, "lowest_empty_state_shares": {"O": 0.23, "Si": 0.0, "Hf": 0.05, "Ti": 0.71, "Sm": 0.0}, "threshold_shift_V": -1.418, "largest_force_left_eV_per_angstrom": 0.359, "dopants": {"Sm": {"effective_coordination_number": 5.56, "oxygen_bond_angstrom": 2.311, "share_of_its_oxygens_on_Si": 0.45, "share_of_its_oxygens_on_Hf": 0.55}, "Ti": {"effective_coordination_number": 3.92, "oxygen_bond_angstrom": 1.844, "share_of_its_oxygens_on_Si": 0.24, "share_of_its_oxygens_on_Hf": 0.71}}, "Si_O_Si_bridges": 42, "oxygens_on_one_Si": 14, "O_O_bonds": 0}, "structure_from_the_learned_potentials": {"cell_angstrom": [10.5, 10.5, 29.0], "elements": "O O O Si O Si Si Si O O O O O O Si O Si Si O O O O O O Si O Si O O Si Si Si O Si O O O Si Si O O O O O O O O Si O O O Si O Si O O O O O O Si O Si O Si O Si O Si O Si O O O O O O O Hf O O O O O O Hf Hf Hf O Hf O Hf O O Hf O O O O O O O O O O Hf O O Hf O O O O Hf O Hf Hf O O O O Hf O Hf O O Hf O O O Hf Hf O O Hf Hf Hf Hf O Hf Hf O O Hf O Ti O O O Ti O O O Sm Ti Sm O Ti O O O O O Sm O Sm", "tags": "1010001111111110011110001100010101011111001110111010111000000010011100001121121121221222111112221212112112221122111122222121122111112122222122211111111111111111111111", "positions_angstrom": [[5.367, 7.783, 11.549], [4.009, 0.845, 5.822], [7.869, 1.925, 12.096], [4.506, 9.771, 5.936], [3.148, 3.468, 6.289], [2.521, 4.906, 6.885], [3.286, 4.887, 9.844], [8.976, 3.01, 9.364], [1.177, 6.888, 12.591], [9.772, 5.649, 11.121], [8.735, 9.476, 18.108], [9.816, 0.119, 11.698], [1.906, 5.553, 10.434], [9.113, 8.317, 12.749], [6.376, 1.12, 12.073], [4.399, 2.02, 8.182], [7.486, 9.611, 6.128], [4.222, 1.947, 9.835], [10.292, 2.242, 13.168], [3.216, 0.735, 10.099], [7.232, 10.12, 11.894], [7.993, 0.663, 5.987], [10.472, 0.589, 6.371], [8.596, 8.468, 5.714], [4.69, 9.255, 11.126], [7.234, 6.213, 10.74], [9.773, 7.464, 6.27], [3.448, 8.718, 5.225], [9.188, 4.302, 8.399], [9.428, 1.732, 11.907], [3.411, 1.947, 6.884], [8.232, 5.076, 11.317], [0.634, 7.739, 5.38], [1.205, 1.728, 13.813], [2.069, 1.305, 7.542], [0.558, 6.726, 18.068], [8.682, 0.985, 16.327], [8.644, 9.416, 11.661], [0.709, 6.446, 11.126], [7.933, 3.783, 10.36], [2.666, 6.396, 6.177], [0.243, 10.16, 8.767], [8.773, 8.882, 10.081], [3.408, 3.33, 10.216], [4.869, 10.334, 12.285], [9.349, 5.873, 6.197], [5.552, 9.765, 9.854], [7.684, 2.377, 16.615], [0.614, 7.898, 10.24], [8.902, 1.745, 8.265], [5.602, 1.813, 10.74], [9.834, 4.478, 6.91], [4.634, 5.59, 10.372], [7.93, 4.822, 14.52], [10.001, 2.391, 10.497], [1.863, 9.152, 7.066], [10.144, 7.732, 7.846], [6.03, 9.548, 5.355], [9.42, 3.087, 6.105], [0.948, 4.583, 7.059], [9.185, 1.55, 6.665], [3.348, 5.159, 8.243], [5.761, 6.708, 10.353], [7.209, 9.273, 7.691], [2.166, 7.961, 5.951], [5.811, 1.6, 13.542], [10.104, 8.632, 9.188], [7.904, 4.717, 12.877], [1.078, 0.036, 7.427], [4.611, 9.432, 7.534], [5.838, 8.989, 8.489], [5.655, 7.423, 8.877], [0.708, 4.751, 20.024], [5.809, 6.543, 18.011], [1.704, 4.532, 23.722], [1.996, 0.823, 12.78], [8.41, 4.533, 19.824], [4.142, 1.022, 23.772], [7.409, 9.885, 16.368], [5.895, 4.518, 20.108], [1.739, 2.785, 21.766], [2.068, 3.062, 14.22], [1.702, 1.032, 23.719], [6.955, 8.026, 23.723], [0.512, 0.701, 20.066], [5.58, 4.526, 22.249], [0.332, 4.528, 22.247], [8.248, 6.275, 23.347], [0.636, 2.43, 17.944], [7.227, 2.958, 19.649], [3.893, 2.388, 18.172], [1.817, 6.374, 19.69], [8.631, 2.698, 17.979], [4.145, 4.524, 23.773], [5.58, 1.024, 22.25], [9.393, 1.027, 23.775], [1.282, 4.631, 16.578], [1.741, 9.776, 21.765], [3.154, 8.721, 11.129], [9.396, 4.526, 23.772], [8.566, 6.43, 18.108], [3.606, 0.602, 16.106], [9.712, 2.779, 21.957], [3.655, 10.148, 18.798], [5.802, 8.055, 20.127], [8.246, 9.774, 23.348], [9.716, 9.78, 21.959], [4.463, 2.774, 21.959], [4.436, 8.062, 18.5], [8.331, 0.994, 19.723], [6.99, 6.277, 21.763], [9.714, 6.277, 21.953], [0.936, 9.967, 17.775], [2.028, 9.675, 15.881], [3.198, 6.076, 18.179], [4.659, 0.156, 14.359], [8.245, 2.776, 23.35], [4.465, 9.773, 21.957], [6.991, 9.771, 21.766], [6.955, 4.528, 23.72], [1.704, 8.025, 23.716], [1.929, 6.488, 16.549], [1.741, 6.273, 21.76], [5.524, 4.992, 16.765], [6.563, 5.442, 15.171], [4.465, 6.274, 21.956], [0.329, 1.03, 22.249], [3.054, 8.011, 19.949], [8.341, 7.957, 20.07], [5.821, 1.065, 19.799], [7.241, 9.757, 19.689], [9.919, 0.949, 18.331], [9.396, 8.025, 23.769], [6.579, 3.602, 17.566], [0.332, 8.026, 22.244], [5.583, 8.024, 22.25], [2.996, 6.274, 23.345], [2.995, 2.776, 23.348], [4.145, 8.024, 23.773], [7.133, 6.182, 19.659], [2.996, 9.773, 23.347], [6.988, 2.775, 21.767], [6.952, 1.025, 23.72], [1.848, 9.751, 19.639], [0.504, 8.094, 20.06], [3.288, 4.488, 14.241], [6.358, 1.317, 16.749], [6.035, 9.521, 15.023], [6.087, 9.475, 17.95], [9.674, 7.616, 14.432], [8.088, 3.397, 15.358], [3.161, 9.18, 14.238], [9.174, 5.872, 14.772], [3.299, 7.297, 12.958], [4.812, 0.964, 18.125], [2.301, 2.617, 16.627], [1.072, 0.946, 15.248], [9.529, 7.848, 18.666], [4.024, 5.122, 12.851], [4.115, 3.955, 15.819], [3.105, 8.283, 16.915], [2.926, 6.191, 14.843], [8.625, 8.528, 15.476], [10.114, 4.443, 18.188], [0.798, 7.971, 15.411], [1.646, 10.283, 10.996]]}, "structure_after_r2SCAN": {"cell_angstrom": [10.5, 10.5, 29.0], "elements": "O O O Si O Si Si Si O O O O O O Si O Si Si O O O O O O Si O Si O O Si Si Si O Si O O O Si Si O O O O O O O O Si O O O Si O Si O O O O O O Si O Si O Si O Si O Si O Si O O O O O O O Hf O O O O O O Hf Hf Hf O Hf O Hf O O Hf O O O O O O O O O O Hf O O Hf O O O O Hf O Hf Hf O O O O Hf O Hf O O Hf O O O Hf Hf O O Hf Hf Hf Hf O Hf Hf O O Hf O Ti O O O Ti O O O Sm Ti Sm O Ti O O O O O Sm O Sm", "tags": "1010001111111110011110001100010101011111001110111010111000000010011100001121121121221222111112221212112112221122111122222121122111112122222122211111111111111111111111", "positions_angstrom": [[5.483, 7.857, 11.555], [4.009, 0.845, 5.822], [7.827, 1.955, 12.003], [4.506, 9.771, 5.936], [3.148, 3.468, 6.289], [2.521, 4.906, 6.885], [3.249, 4.932, 9.856], [8.973, 3.012, 9.353], [1.233, 6.955, 12.564], [9.767, 5.695, 11.108], [8.664, 9.735, 17.975], [9.768, 0.149, 11.695], [1.828, 5.544, 10.367], [9.084, 8.337, 12.673], [6.345, 1.161, 12.024], [4.399, 2.02, 8.182], [7.486, 9.611, 6.128], [4.211, 1.991, 9.825], [10.176, 2.322, 13.129], [3.22, 0.772, 10.077], [7.195, 10.146, 11.866], [7.993, 0.663, 5.987], [10.472, 0.589, 6.371], [8.596, 8.468, 5.714], [4.748, 9.3, 11.105], [7.215, 6.209, 10.644], [9.773, 7.464, 6.27], [3.448, 8.718, 5.225], [9.188, 4.302, 8.399], [9.38, 1.762, 11.86], [3.411, 1.947, 6.884], [8.233, 5.117, 11.259], [0.634, 7.739, 5.38], [1.069, 1.811, 13.784], [2.069, 1.305, 7.542], [0.491, 6.931, 17.871], [8.524, 1.228, 16.175], [8.605, 9.456, 11.614], [0.714, 6.469, 11.129], [7.938, 3.804, 10.336], [2.666, 6.396, 6.177], [0.243, 10.16, 8.767], [8.753, 8.905, 10.046], [3.43, 3.382, 10.208], [4.85, 10.413, 12.24], [9.349, 5.873, 6.197], [5.593, 9.808, 9.828], [7.493, 2.621, 16.493], [0.604, 7.911, 10.232], [8.902, 1.745, 8.265], [5.597, 1.856, 10.691], [9.834, 4.478, 6.91], [4.517, 5.732, 10.474], [7.851, 5.001, 14.426], [10.007, 2.404, 10.47], [1.863, 9.152, 7.066], [10.144, 7.732, 7.846], [6.03, 9.548, 5.355], [9.42, 3.087, 6.105], [0.948, 4.583, 7.059], [9.185, 1.55, 6.665], [3.348, 5.159, 8.243], [5.744, 6.745, 10.358], [7.209, 9.273, 7.691], [2.166, 7.961, 5.951], [5.814, 1.681, 13.484], [10.096, 8.639, 9.181], [7.875, 4.815, 12.808], [1.078, 0.036, 7.427], [4.611, 9.432, 7.534], [5.838, 8.989, 8.489], [5.655, 7.423, 8.877], [0.55, 5.006, 19.843], [5.676, 6.754, 17.833], [1.6, 4.782, 23.567], [1.928, 0.94, 12.776], [8.261, 4.797, 19.624], [4.039, 1.273, 23.617], [7.339, 10.106, 16.248], [5.761, 4.783, 19.947], [1.635, 3.036, 21.61], [1.92, 3.094, 14.233], [1.599, 1.282, 23.563], [6.851, 8.277, 23.568], [0.448, 0.96, 19.903], [5.476, 4.776, 22.094], [0.228, 4.779, 22.091], [8.145, 6.525, 23.191], [0.414, 2.738, 17.781], [7.046, 3.23, 19.498], [3.841, 2.594, 18.161], [1.713, 6.581, 19.548], [8.403, 2.875, 17.883], [4.041, 4.775, 23.618], [5.476, 1.274, 22.094], [9.289, 1.278, 23.619], [1.411, 4.885, 16.072], [1.637, 10.027, 21.609], [3.246, 8.707, 11.054], [9.292, 4.777, 23.617], [8.434, 6.737, 17.924], [3.505, 0.738, 16.035], [9.608, 3.03, 21.801], [3.592, 10.374, 18.724], [5.727, 8.279, 19.983], [8.143, 10.025, 23.193], [9.613, 10.03, 21.804], [4.36, 3.025, 21.804], [4.378, 8.299, 18.398], [8.267, 1.206, 19.645], [6.886, 6.528, 21.608], [9.611, 6.528, 21.798], [0.862, 10.224, 17.642], [1.931, 9.841, 15.76], [3.091, 6.205, 18.088], [4.586, 0.321, 14.309], [8.142, 3.027, 23.194], [4.361, 10.024, 21.801], [6.887, 10.022, 21.61], [6.851, 4.779, 23.564], [1.601, 8.276, 23.561], [1.967, 6.737, 16.439], [1.637, 6.524, 21.605], [5.288, 5.281, 16.464], [6.464, 5.667, 14.954], [4.361, 6.525, 21.801], [0.225, 1.281, 22.094], [2.958, 8.223, 19.804], [8.267, 8.198, 19.926], [5.762, 1.299, 19.668], [7.181, 10.006, 19.571], [9.784, 1.192, 18.228], [9.293, 8.275, 23.614], [6.412, 3.899, 17.319], [0.228, 8.276, 22.089], [5.479, 8.274, 22.094], [2.892, 6.524, 23.19], [2.891, 3.026, 23.192], [4.041, 8.274, 23.618], [6.996, 6.439, 19.478], [2.892, 10.024, 23.192], [6.885, 3.025, 21.611], [6.848, 1.276, 23.564], [1.762, 9.972, 19.5], [0.413, 8.326, 19.891], [2.956, 4.622, 14.436], [6.201, 1.517, 16.612], [5.94, 9.649, 14.955], [6.02, 9.702, 17.837], [9.628, 7.752, 14.376], [8.02, 3.606, 15.26], [3.1, 9.348, 14.158], [9.095, 6.033, 14.744], [3.436, 7.338, 12.989], [4.746, 1.164, 18.024], [2.222, 2.678, 16.6], [0.871, 1.0, 15.186], [9.441, 8.097, 18.524], [3.518, 5.073, 12.88], [4.12, 3.854, 15.62], [3.005, 8.534, 16.879], [3.543, 6.379, 15.175], [8.635, 8.758, 15.38], [9.897, 4.748, 17.944], [0.817, 8.082, 15.229], [1.643, 10.258, 11.015]]}, "notes_on_the_results": {"known_limit": "Where our DFT code holds a lanthanide's 4f shell in the core, it uses pslibrary's PAW files with an added f projector. That projector was set by agreement with VASP, so a repeat in VASP isn't wholly independent. "}, "run_times": ["melt and quench of 2 cells with the learned potential PET-MAD, 64 runs (166 atoms): 2,433 to 7,972 s each on 4 vCPUs (AMD EPYC, Intel Xeon).", "r²SCAN relaxation in our DFT code, 128 runs (166 atoms): 126 to 1,040 s each on 16 vCPUs (AMD EPYC, Intel Xeon).", "HSE06 single point in our DFT code, 4 runs (166 atoms): 474 to 921 s each on 16 vCPUs (AMD EPYC)."]}